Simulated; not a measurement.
{"formula": "HfCoSb", "space_group": "F-43m", "property": "relaxed structure and ground state", "method": {"name": "optB86b-vdW", "program": "VASP 6.6.1", "in_general": "The crystal is relaxed with density functional theory in VASP, a plane-wave PAW code, using optB86b-vdW, a nonlocal van der Waals functional, with spin. DFT starts from a learned potential's guess (PET-MAD or PET-OMat) where that lies near the starting structure, and from the starting structure too where the guess goes far. A few collinear magnetic orders are tried wherever a moment survives, and the relaxation keeps the starting symmetry unless such an order lowers it. All this is at 0 K, for perfectly ordered crystals, without zero-point energy, spin–orbit coupling or a Hubbard U. VASP gives the energies, forces and stresses, and our own optimiser moves the atoms and the cell, with the stress corrected for the finite cutoff."}, "values": {"volume_Å3_per_atom": 18.23, "density_g_per_cm3": 10.91, "formation_energy_eV_per_atom": -0.704, "band_gap_eV": 1.14, "least_direct_gap_eV": 1.89, "magnetic_order": "none"}, "structure": {"cell": {"a": 6.025}, "sites": [["Hf", "4a", 0, 0, 0], ["Co", "4c", 0.25, 0.25, 0.25], ["Sb", "4b", 0.5, 0.5, 0.5]], "relaxed_in": "optB86b-vdW", "starting_structure": "a calculated one from the Open Quantum Materials Database", "before_relaxation": {"space_group": "F-43m", "cell": {"a": 6.026}, "sites": [["Hf", "4a", 0, 0, 0], ["Co", "4c", 0.25, 0.25, 0.25], ["Sb", "4b", 0.5, 0.5, 0.5]]}}, "notes_on_the_results": {"notes": ["Relaxed HfCoSb: space group F-43m, 3 atoms in the primitive cell, 18.23 Å³ per atom, 10.91 g/cm³", "Neighbours: Hf has 4 Co at 2.61 Å and 6 Sb at 3.01 Å. Co has 4 Sb at 2.61 Å and 4 Hf at 2.61 Å. Sb has 4 Co at 2.61 Å and 6 Hf at 3.01 Å.", "Formation energy: −0.704 eV per atom, from hcp Hf (space group P6_3/mmc), ferromagnetic hcp Co (space group P6_3/mmc) and rhombohedral Sb (space group R-3m).", "Magnetism: no moments survive from a start with parallel spins.", "Band gap (optB86b-vdW): 1.14 eV, indirect, from L to X. The least direct gap is 1.89 eV, at a point near k = (0.99, 0.11, 0). Here k is in the reciprocal axes of the conventional cell."]}, "run_times": {"this_calculation": ["The learned potential PET-OMat, first guess at the structure, which DFT may not use (3 atoms): 12 s on 4 vCPUs (AMD EPYC).", "VASP, optB86b-vdW single point, 2 runs (3 atoms): 18 s (7×7×7 k-mesh) and 22 s (5×5×5 k-mesh, spin-polarised, light settings) on 16 vCPUs (AMD EPYC).", "The learned potential PET-OMat, finite-difference Hessian to precondition DFT's relaxation (3 atoms): 9 s on 4 vCPUs (AMD EPYC).", "VASP, optB86b-vdW relaxation (3 atoms, 5×5×5 k-mesh, 2 steps): 28 s on 16 vCPUs (AMD EPYC).", "VASP, optB86b-vdW single point with band energies (3 atoms, 6×6×6 k-mesh, bands at 133 k-points): 47 s on 16 vCPUs (AMD EPYC).", "Together these used 32 vCPU-minutes."]}}